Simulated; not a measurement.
{"formula": "La4Bi3", "space_group": "I-43d", "property": "a calculation that gave no result", "of": {"calculation": "a slab", "settings": {"faces": 3, "most_electrons": 2100, "hybrid_electrons": 1200, "states": true, "thickness": 12, "hybrid": false}, "face": "(1 1 0)", "cut": "2 of 3"}, "method": {"name": "a slab, for the crystal as relaxed in r²SCAN+rVV10", "program": "dft"}, "notes": ["Those differ slightly, which adds to the error of any difference between the runs, and can by itself fail a check."], "caution": "The crystal's structure or ground state is in some doubt; see the notes after the results.", "structure": {"cell": {"a": 9.86}, "sites": [["La", "16c", 0.0707, 0.0707, 0.0707], ["Bi", "12a", 0.375, 0, 0.25]], "relaxed_in": "r²SCAN+rVV10", "starting_structure": "a calculated one from the Materials Project"}, "ground_state": {"method": "r²SCAN+rVV10", "program": "dft", "energy_above_hull_meV_per_atom": 16, "magnetic_order": "ferromagnetic"}, "notes_on_the_results": {"notes": ["The slab of (1 1 0) gave no values. A run needed more time or memory than it was given.", "The remaining notes are on the crystal's structure and ground state.", "DFT often gives a metal weak moments that the real one lacks, so this one's may not be real."]}, "run_times": {"this_calculation": ["The learned potential PET-OMat, first guess at the structure, which DFT may not use (14 atoms): 7 s on 4 vCPUs (Intel Xeon).", "The learned potential PET-OMat, screening and relaxations of candidate slabs, 3 runs (at most 96 atoms): from 64 s (1 face) to 1.7 min (8 faces) on 16 vCPUs, summing to 4.2 min.", "r²SCAN+rVV10 relaxation in a fixed cell, 4 runs (spin-polarised, cell with vacuum): from 5.2 min (28 atoms, 25 k-points, 6 steps) to 12 min (42 atoms, 15 k-points, 5 steps) on 16 vCPUs (AMD EPYC), summing to 33 min.", "r²SCAN+rVV10 relaxation in a fixed cell (56 atoms, 15 k-points, spin-polarised, cell with vacuum, 5 steps): 23 min on 32 vCPUs (AMD EPYC).", "r²SCAN+rVV10 relaxation in a fixed cell (42 atoms, 16 k-points, spin-polarised, cell with vacuum, 7 steps): 16 s on one H100 GPU.", "r²SCAN+rVV10 single point, 4 runs (spin-polarised): from 8.9 min (14 atoms, 476 k-points) to 72 min (28 atoms, 49 k-points, cell with vacuum) on 16 vCPUs (AMD EPYC), summing to 3.1 h.", "r²SCAN+rVV10 single point (28 atoms, 238 k-points, spin-polarised): 26 min on 32 vCPUs (AMD EPYC).", "r²SCAN+rVV10 single point, 5 runs (spin-polarised): from 10 s (14 atoms, 504 k-points) to 41 s (84 atoms, 18 k-points, cell with vacuum) on one H100 GPU, summing to 99 s.", "r²SCAN+rVV10 single point, 2 runs (spin-polarised, cell with vacuum): 6.4 min (42 atoms, 36 k-points) and 19 min (84 atoms, 14 k-points) on 32 vCPUs (AMD EPYC).", "r²SCAN+rVV10 single point (14 atoms, 490 k-points, spin-polarised): 6.8 min on 16 vCPUs (AMD EPYC).", "r²SCAN+rVV10 relaxation in a fixed cell, 2 runs (84 atoms, spin-polarised, cell with vacuum, 4 steps): 5.0 h (8 k-points) and 8.1 h (10 k-points) on 32 vCPUs.", "r²SCAN+rVV10 single point (28 atoms, 238 k-points, spin-polarised): 5.0 min on 32 vCPUs (AMD EPYC).", "r²SCAN+rVV10 single point, with its SCF unconverged (56 atoms, 28 k-points, spin-polarised, cell with vacuum): 4.0 h on 32 vCPUs (AMD EPYC).", "r²SCAN+rVV10 single point, out of memory (56 atoms, 28 k-points, spin-polarised, cell with vacuum): 7 s on 32 vCPUs (AMD EPYC).", "r²SCAN+rVV10 single point, unfinished (56 atoms, 28 k-points, spin-polarised, cell with vacuum): 5.0 h on 32 vCPUs (AMD EPYC).", "Together these used 809 vCPU-hours and 1.9 min of an H100."]}}